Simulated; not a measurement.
{"formula": "Hf2ON2", "space_group": "P1", "property": "effective masses", "method": {"name": "r²SCAN without spin–orbit coupling or phonons, as the bare bands' conductivity masses, averaged over each edge's carriers at 300 K", "program": "The DFT code and BoltzTraP2 26.3.1", "known_error": "In our tests against HSE06 with spin–orbit coupling, r²SCAN's mean masses were 8% off for the electrons of 12 semiconductors and 13% off for the holes of nine, which were mostly too light."}, "notes": ["A carrier's mass is the harmonic mean over directions.", "The distance to the next band is the least at one k-point, among the states within 0.1 eV of the edge.", "Coordinates of k are in the reciprocal axes of the conventional cell.", "The remaining notes are on the crystal's structure and ground state.", "The gap in r²SCAN is typically 20 to 30% too narrow, by our tests."], "values": {"electron_mass_mₑ": 0.67, "electron_masses_by_direction_mₑ": {"at 6° from the normal to the bc plane": 0.62, "at 16° from [01−1]": 0.64, "at 14° from [011]": 0.78}, "electron_density_of_states_mass_mₑ": 0.67, "effective_density_of_conduction_states_at_300_K_per_cm3": 1.4e+19, "conduction_bottom_at": "Γ", "distance_to_the_next_conduction_band_eV": 0.67, "hole_mass_mₑ": 1.9, "hole_masses_by_direction_mₑ": {"along [101]": 1.3, "at 4° from [110]": 1.6, "at 4° from [011]": 6.1}, "hole_density_of_states_mass_mₑ": 3.0, "effective_density_of_valence_states_at_300_K_per_cm3": 1.3e+20, "valence_top_at": "near k = (−0.4, 0.33, 0.4)", "distance_to_the_next_valence_band_eV": 0.16}, "structure": {"cell": {"a": 8.682, "b": 8.698, "c": 8.708, "alpha": 109.31, "beta": 109.46, "gamma": 109.4}, "sites": [["Hf", "1a", 0, 0, 0], ["Hf", "1a", 0.0009, 0.4946, 0.5058], ["Hf", "1a", 0.0414, 0.2893, 0.8243], ["Hf", "1a", 0.2153, 0.2554, 0.547], ["Hf", "1a", 0.2511, 0.046, 0.7928], ["Hf", "1a", 0.2645, 0.5433, 0.2958], ["Hf", "1a", 0.2831, 0.8254, 0.0491], ["Hf", "1a", 0.4671, 0.7844, 0.7496], ["Hf", "1a", 0.4935, 0.0641, 0.5754], ["Hf", "1a", 0.5007, 0.5711, 0.0822], ["Hf", "1a", 0.5311, 0.2798, 0.3179], ["Hf", "1a", 0.7155, 0.7561, 0.5416], ["Hf", "1a", 0.7454, 0.0401, 0.3], ["Hf", "1a", 0.7558, 0.5509, 0.809], ["Hf", "1a", 0.7722, 0.3156, 0.0387], ["Hf", "1a", 0.9647, 0.7889, 0.2588], ["O", "1a", 0.0047, 0.2644, 0.066], ["O", "1a", 0.0236, 0.5842, 0.3046], ["O", "1a", 0.1999, 0.7597, 0.7573], ["O", "1a", 0.4829, 0.3134, 0.5556], ["O", "1a", 0.5203, 0.8018, 0.0179], ["O", "1a", 0.7843, 0.2989, 0.779], ["O", "1a", 0.8018, 0.5505, 0.5723], ["O", "1a", 0.987, 0.0521, 0.2545], ["N", "1a", 0.0209, 0.7668, 0.0309], ["N", "1a", 0.2155, 0.9907, 0.5145], ["N", "1a", 0.2372, 0.5702, 0.0535], ["N", "1a", 0.2582, 0.5014, 0.5278], ["N", "1a", 0.2843, 0.0831, 0.0632], ["N", "1a", 0.2979, 0.3109, 0.8235], ["N", "1a", 0.4799, 0.4922, 0.2841], ["N", "1a", 0.4878, 0.8088, 0.5165], ["N", "1a", 0.5107, 0.0244, 0.3263], ["N", "1a", 0.5233, 0.0683, 0.8374], ["N", "1a", 0.7037, 0.5202, 0.0173], ["N", "1a", 0.7121, 0.7712, 0.8035], ["N", "1a", 0.7422, 0.271, 0.2511], ["N", "1a", 0.7628, 0.8131, 0.3352], ["N", "1a", 0.9743, 0.2731, 0.5635], ["N", "1a", 0.9774, 0.0066, 0.7496]], "relaxed_in": "r²SCAN", "starting_structure": "a calculated one from the Materials Project"}, "ground_state": {"method": "r²SCAN", "program": "dft", "energy_above_hull_meV_per_atom": 0, "magnetic_order": "none"}, "run_times": {"this_property": ["r²SCAN single point with band energies, 6 runs (40 atoms, 3×3×3 k-mesh): from 28 s (bands at 1 k-point) to 3.7 min (bands at 320 k-points) on 16 vCPUs (AMD EPYC), summing to 16 min.", "BoltzTraP2, band interpolation and Boltzmann transport (40 atoms, 5 bands, 579 irreducible k-points): 5 s on 4 vCPUs (AMD EPYC).", "Together these used 4.2 vCPU-hours."]}}